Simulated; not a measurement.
{"formula": "Ni2PdPt2", "space_group": "C2/m", "property": "band gap", "method": {"name": "HSE06, without phonons or spin–orbit coupling", "program": "dft", "known_error": "In our tests HSE06 closed several narrow gaps, of up to 0.3 eV, and an optical one of 0.75 eV. A zero can also be false where the real crystal has a lower symmetry."}, "notes": ["The remaining notes are on the crystal's structure and ground state.", "r²SCAN can give a metal moments that are too large, or that the real one lacks, and can choose the wrong order."], "structure": {"cell": {"a": 8.413, "b": 3.803, "c": 5.856, "beta": 133.52}, "sites": [["Ni", "4i", 0.4069, 0, 0.2117], ["Pd", "2a", 0, 0, 0], ["Pt", "4i", 0.2004, 0, 0.6156]], "relaxed_in": "r²SCAN", "starting_structure": "a calculated one from the Alexandria database"}, "values": {"band_gap_eV": 0.0}, "ground_state": {"method": "r²SCAN", "program": "dft", "energy_above_hull_meV_per_atom": 49, "band_gap_eV": 0.0, "band_gap_with_spin_orbit_eV": 0.0, "magnetic_order": "ferromagnetic"}, "notes_on_the_results": {"notes": ["Neither spin has a gap at the Fermi level in HSE06."]}, "run_times": {"this_property": ["HSE06 single point with band energies (5 atoms, 245 k-points, bands at 16 k-points, spin-polarised): 48 s on 16 vCPUs (AMD EPYC).", "HSE06 single point (5 atoms, 245 k-points, spin-polarised): 30 s on 16 vCPUs (AMD EPYC).", "Together these used 21 vCPU-minutes."]}}